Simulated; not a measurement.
{"formula": "Ti6ZnGe3", "space_group": "Cmcm", "property": "altermagnetism and spin splitting", "method": {"name": "r²SCAN", "program": "dft", "known_error": "Its classing of a given order agreed with a second analysis for all 137 antiferromagnets in our tests, so it is as sure as the calculated order and structure."}, "notes": ["The remaining notes are on the crystal's structure and ground state.", "r²SCAN can give a metal moments that are too large, or that the real one lacks, and can choose the wrong order."], "structure": {"cell": {"a": 9.725, "b": 9.583, "c": 6.912}, "sites": [["Ti", "8e", 0.1741, 0, 0], ["Ti", "8f", 0, 0.33, 0.0008], ["Ti", "8g", 0.2488, 0.2497, 0.25], ["Zn", "4c", 0, 0.8695, 0.25], ["Ge", "4c", 0, 0.1259, 0.25], ["Ge", "8g", 0.1309, 0.5005, 0.25]], "relaxed_in": "r²SCAN", "starting_structure": "a calculated one from the Alexandria database"}, "values": {"is_altermagnet": false, "largest_spin_moment_within_a_sphere_μB": 0.82}, "ground_state": {"method": "r²SCAN", "program": "dft", "energy_above_hull_meV_per_atom": 82, "magnetic_order": "antiferromagnetic"}, "notes_on_the_results": {"notes": ["In the calculated order, spins are opposed in all of the Ti3–Ti3 pairs at 3.46 Å and in none at 4.79 Å. An element's sites are numbered as they come in the structure. The real crystal's pattern can be another.", "It isn't an altermagnet, since an inversion takes one spin's atoms to the other's, which makes the two spins' bands the same at every k-point. None of the orders that were searched is one."]}}